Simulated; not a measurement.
{"series": "On LaCl₃(10-10), one La atom takes one SCH₃ after another", "what_changes": "their number", "about": "These values are gathered from the members' own records, and the series may have further members that aren't given here. A pair of members is compared in the methods that have both. The methods disagree on it if two put it in opposite orders, each by more than any stated margin, and it's otherwise too close to tell if one is within that margin. Signs are counted likewise. A percentage is null where the mean size is within the margin. Agreement between methods doesn't show that they're right.", "quantities": [{"quantity": "the energy to take up the last ligand from its acid, in eV", "methods_and_checks": ["A model of a step in thermal atomic layer etching. Materials and reagents are varied systematically, so this pair needn't be a known or workable etch. Each value is the energy of its equation's right side less the left, so a large positive one is a very unfavourable step. What isn't in square brackets is a gas. Each gas is the one written molecule, though some would condense or form dimers, as those of Al and Ga do strongly. Plane-wave PAW DFT, with no zero-point terms. Learned potentials proposed the structures, r²SCAN+rVV10 converged them, and any other method is a single point on those. RPBE has no dispersion term, so can put a state that dispersion binds, as it does a large adsorbed molecule, far too high. This sort missed our check against the temperatures at which chlorosilanes and TiCl₄ begin to etch fluoride powders, which tests only an order. Over 17 cases, the energy of an atom's whole removal from one flat face in r²SCAN+rVV10 put 28 of 38 like pairs (74%) in the measured order, where the mark was 75% and chance gives 50%. Those cases rest on seven slabs, and no other ligand or sort of surface was tested. With two or more ligands on the atom, one search alone can miss a far lower form. "], "members": [{"member": "1", "note": "[surface] + CH₃SH → [La with 1 SCH₃] + HCl.", "r²SCAN+rVV10": 0.43, "HSE06-D3(BJ)": 0.28, "rev-vdW-DF2": 0.39, "RPBE": 0.64, "ωB97M-V": 0.45}, {"member": "2", "note": "[La with 1 SCH₃] + CH₃SH → [La with 2 SCH₃] + HCl.", "r²SCAN+rVV10": 0.44, "HSE06-D3(BJ)": 0.33, "rev-vdW-DF2": 0.41, "RPBE": 0.64, "ωB97M-V": 0.47}, {"member": "3", "note": "[La with 2 SCH₃] + CH₃SH → [La with 3 SCH₃] + HCl.", "r²SCAN+rVV10": 0.47, "HSE06-D3(BJ)": 0.31, "rev-vdW-DF2": 0.42, "RPBE": 0.69, "ωB97M-V": 0.48}], "agreement": {"margin": 0.03, "all methods but RPBE": {"on_each_member's_sign": {"agree": 3, "disagree": 0}, "on_each_pair's_order": {"agree": 0, "disagree": 0, "too_close_to_tell": 3}}, "all methods": {"on_each_member's_sign": {"agree": 3, "disagree": 0}, "on_each_pair's_order": {"agree": 0, "disagree": 0, "too_close_to_tell": 3}}, "HSE06-D3(BJ) against r²SCAN+rVV10": {"on_each_member's_sign": {"agree": 3, "disagree": 0}, "on_each_pair's_order": {"agree": 0, "disagree": 0, "too_close_to_tell": 3}, "mean_difference": -0.14, "mean_absolute_difference_as_percent_of_the_mean_size": 31.3, "mean_absolute_difference_in_changes_between_members_as_percent_of_their_mean_size": null}, "rev-vdW-DF2 against r²SCAN+rVV10": {"on_each_member's_sign": {"agree": 3, "disagree": 0}, "on_each_pair's_order": {"agree": 0, "disagree": 0, "too_close_to_tell": 3}, "mean_difference": -0.04, "mean_absolute_difference_as_percent_of_the_mean_size": 9.0, "mean_absolute_difference_in_changes_between_members_as_percent_of_their_mean_size": null}, "ωB97M-V against r²SCAN+rVV10": {"on_each_member's_sign": {"agree": 3, "disagree": 0}, "on_each_pair's_order": {"agree": 0, "disagree": 0, "too_close_to_tell": 3}, "mean_difference": 0.02, "mean_absolute_difference_as_percent_of_the_mean_size": 4.5, "mean_absolute_difference_in_changes_between_members_as_percent_of_their_mean_size": null}, "RPBE against r²SCAN+rVV10": {"on_each_member's_sign": {"agree": 3, "disagree": 0}, "on_each_pair's_order": {"agree": 1, "disagree": 0, "too_close_to_tell": 2}, "mean_difference": 0.21, "mean_absolute_difference_as_percent_of_the_mean_size": 47.0, "mean_absolute_difference_in_changes_between_members_as_percent_of_their_mean_size": null}}}, {"quantity": "the energy for the atom to leave with its ligands, in eV", "methods_and_checks": ["A model of a step in thermal atomic layer etching. Materials and reagents are varied systematically, so this pair needn't be a known or workable etch. Each value is the energy of its equation's right side less the left, so a large positive one is a very unfavourable step. What isn't in square brackets is a gas. Each gas is the one written molecule, though some would condense or form dimers, as those of Al and Ga do strongly. Plane-wave PAW DFT, with no zero-point terms. Learned potentials proposed the structures, r²SCAN+rVV10 converged them, and any other method is a single point on those. RPBE has no dispersion term, so can put a state that dispersion binds, as it does a large adsorbed molecule, far too high. This sort missed our check against the temperatures at which chlorosilanes and TiCl₄ begin to etch fluoride powders, which tests only an order. Over 17 cases, the energy of an atom's whole removal from one flat face in r²SCAN+rVV10 put 28 of 38 like pairs (74%) in the measured order, where the mark was 75% and chance gives 50%. Those cases rest on seven slabs, and no other ligand or sort of surface was tested. With two or more ligands on the atom, one search alone can miss a far lower form. "], "members": [{"member": "1", "note": "[La with 1 SCH₃] → [vacancy] + LaCl₂(SCH₃).", "r²SCAN+rVV10": 5.36, "HSE06-D3(BJ)": 5.67, "rev-vdW-DF2": 4.96, "RPBE": 2.47, "ωB97M-V": 5.89}, {"member": "2", "note": "[La with 2 SCH₃] → [vacancy] + LaCl(SCH₃)₂.", "r²SCAN+rVV10": 5.76, "HSE06-D3(BJ)": 6.15, "rev-vdW-DF2": 5.37, "RPBE": 2.72, "ωB97M-V": 6.3}, {"member": "3", "note": "[La with 3 SCH₃] → [vacancy] + La(SCH₃)₃.", "r²SCAN+rVV10": 6.12, "HSE06-D3(BJ)": 6.65, "rev-vdW-DF2": 5.76, "RPBE": 2.92, "ωB97M-V": 6.7}], "agreement": {"margin": 0.03, "all methods but RPBE": {"on_each_member's_sign": {"agree": 3, "disagree": 0}, "on_each_pair's_order": {"agree": 3, "disagree": 0}}, "all methods": {"on_each_member's_sign": {"agree": 3, "disagree": 0}, "on_each_pair's_order": {"agree": 3, "disagree": 0}}, "HSE06-D3(BJ) against r²SCAN+rVV10": {"on_each_member's_sign": {"agree": 3, "disagree": 0}, "on_each_pair's_order": {"agree": 3, "disagree": 0}, "mean_difference": 0.41, "mean_absolute_difference_as_percent_of_the_mean_size": 7.1, "mean_absolute_difference_in_changes_between_members_as_percent_of_their_mean_size": 28.9}, "rev-vdW-DF2 against r²SCAN+rVV10": {"on_each_member's_sign": {"agree": 3, "disagree": 0}, "on_each_pair's_order": {"agree": 3, "disagree": 0}, "mean_difference": -0.383, "mean_absolute_difference_as_percent_of_the_mean_size": 6.7, "mean_absolute_difference_in_changes_between_members_as_percent_of_their_mean_size": 5.3}, "ωB97M-V against r²SCAN+rVV10": {"on_each_member's_sign": {"agree": 3, "disagree": 0}, "on_each_pair's_order": {"agree": 3, "disagree": 0}, "mean_difference": 0.55, "mean_absolute_difference_as_percent_of_the_mean_size": 9.6, "mean_absolute_difference_in_changes_between_members_as_percent_of_their_mean_size": 6.6}, "RPBE against r²SCAN+rVV10": {"on_each_member's_sign": {"agree": 3, "disagree": 0}, "on_each_pair's_order": {"agree": 3, "disagree": 0}, "mean_difference": -3.04, "mean_absolute_difference_as_percent_of_the_mean_size": 53.0, "mean_absolute_difference_in_changes_between_members_as_percent_of_their_mean_size": 40.8}}}, {"quantity": "the energy of the whole removal from this site, in eV", "methods_and_checks": ["A model of a step in thermal atomic layer etching. Materials and reagents are varied systematically, so this pair needn't be a known or workable etch. Each value is the energy of its equation's right side less the left, so a large positive one is a very unfavourable step. What isn't in square brackets is a gas. Each gas is the one written molecule, though some would condense or form dimers, as those of Al and Ga do strongly. Plane-wave PAW DFT, with no zero-point terms. Learned potentials proposed the structures, r²SCAN+rVV10 converged them, and any other method is a single point on those. RPBE has no dispersion term, so can put a state that dispersion binds, as it does a large adsorbed molecule, far too high. This sort missed our check against the temperatures at which chlorosilanes and TiCl₄ begin to etch fluoride powders, which tests only an order. Over 17 cases, the energy of an atom's whole removal from one flat face in r²SCAN+rVV10 put 28 of 38 like pairs (74%) in the measured order, where the mark was 75% and chance gives 50%. Those cases rest on seven slabs, and no other ligand or sort of surface was tested. With two or more ligands on the atom, one search alone can miss a far lower form. "], "members": [{"member": "1", "note": "[surface] + CH₃SH → [vacancy] + LaCl₂(SCH₃) + HCl.", "r²SCAN+rVV10": 5.79, "HSE06-D3(BJ)": 5.94, "rev-vdW-DF2": 5.34, "RPBE": 3.11, "ωB97M-V": 6.34}, {"member": "2", "note": "[surface] + 2 CH₃SH → [vacancy] + LaCl(SCH₃)₂ + 2 HCl.", "r²SCAN+rVV10": 6.63, "HSE06-D3(BJ)": 6.76, "rev-vdW-DF2": 6.17, "RPBE": 3.99, "ωB97M-V": 7.22}, {"member": "3", "note": "[surface] + 3 CH₃SH → [vacancy] + La(SCH₃)₃ + 3 HCl.", "r²SCAN+rVV10": 7.46, "HSE06-D3(BJ)": 7.58, "rev-vdW-DF2": 6.98, "RPBE": 4.89, "ωB97M-V": 8.1}], "agreement": {"margin": 0.03, "all methods but RPBE": {"on_each_member's_sign": {"agree": 3, "disagree": 0}, "on_each_pair's_order": {"agree": 3, "disagree": 0}}, "all methods": {"on_each_member's_sign": {"agree": 3, "disagree": 0}, "on_each_pair's_order": {"agree": 3, "disagree": 0}}, "HSE06-D3(BJ) against r²SCAN+rVV10": {"on_each_member's_sign": {"agree": 3, "disagree": 0}, "on_each_pair's_order": {"agree": 3, "disagree": 0}, "mean_difference": 0.133, "mean_absolute_difference_as_percent_of_the_mean_size": 2.0, "mean_absolute_difference_in_changes_between_members_as_percent_of_their_mean_size": 1.8}, "rev-vdW-DF2 against r²SCAN+rVV10": {"on_each_member's_sign": {"agree": 3, "disagree": 0}, "on_each_pair's_order": {"agree": 3, "disagree": 0}, "mean_difference": -0.463, "mean_absolute_difference_as_percent_of_the_mean_size": 7.0, "mean_absolute_difference_in_changes_between_members_as_percent_of_their_mean_size": 1.8}, "ωB97M-V against r²SCAN+rVV10": {"on_each_member's_sign": {"agree": 3, "disagree": 0}, "on_each_pair's_order": {"agree": 3, "disagree": 0}, "mean_difference": 0.593, "mean_absolute_difference_as_percent_of_the_mean_size": 9.0, "mean_absolute_difference_in_changes_between_members_as_percent_of_their_mean_size": 5.4}, "RPBE against r²SCAN+rVV10": {"on_each_member's_sign": {"agree": 3, "disagree": 0}, "on_each_pair's_order": {"agree": 3, "disagree": 0}, "mean_difference": -2.63, "mean_absolute_difference_as_percent_of_the_mean_size": 39.7, "mean_absolute_difference_in_changes_between_members_as_percent_of_their_mean_size": 6.6}}}, {"quantity": "the energy of the whole removal from the bulk crystal, in eV", "methods_and_checks": ["A model of a step in thermal atomic layer etching. Materials and reagents are varied systematically, so this pair needn't be a known or workable etch. Each value is the energy of its equation's right side less the left, so a large positive one is a very unfavourable step. What isn't in square brackets is a gas. Each gas is the one written molecule, though some would condense or form dimers, as those of Al and Ga do strongly. Plane-wave PAW DFT, with no zero-point terms. Learned potentials proposed the structures, r²SCAN+rVV10 converged them, and any other method is a single point on those. RPBE has no dispersion term, so can put a state that dispersion binds, as it does a large adsorbed molecule, far too high. This sort missed our check against the temperatures at which chlorosilanes and TiCl₄ begin to etch fluoride powders, which tests only an order. Over 17 cases, the energy of an atom's whole removal from one flat face in r²SCAN+rVV10 put 28 of 38 like pairs (74%) in the measured order, where the mark was 75% and chance gives 50%. Those cases rest on seven slabs, and no other ligand or sort of surface was tested. With two or more ligands on the atom, one search alone can miss a far lower form. "], "members": [{"member": "1", "note": "[La's share of the crystal] + CH₃SH → LaCl₂(SCH₃) + HCl.", "r²SCAN+rVV10": 4.35, "HSE06-D3(BJ)": 4.5, "rev-vdW-DF2": 4.02, "RPBE": 2.39, "ωB97M-V": 4.7}, {"member": "2", "note": "[La's share of the crystal] + 2 CH₃SH → LaCl(SCH₃)₂ + 2 HCl.", "r²SCAN+rVV10": 5.19, "HSE06-D3(BJ)": 5.31, "rev-vdW-DF2": 4.85, "RPBE": 3.28, "ωB97M-V": 5.57}, {"member": "3", "note": "[La's share of the crystal] + 3 CH₃SH → La(SCH₃)₃ + 3 HCl.", "r²SCAN+rVV10": 6.03, "HSE06-D3(BJ)": 6.13, "rev-vdW-DF2": 5.66, "RPBE": 4.18, "ωB97M-V": 6.45}], "agreement": {"margin": 0.03, "all methods but RPBE": {"on_each_member's_sign": {"agree": 3, "disagree": 0}, "on_each_pair's_order": {"agree": 3, "disagree": 0}}, "all methods": {"on_each_member's_sign": {"agree": 3, "disagree": 0}, "on_each_pair's_order": {"agree": 3, "disagree": 0}}, "HSE06-D3(BJ) against r²SCAN+rVV10": {"on_each_member's_sign": {"agree": 3, "disagree": 0}, "on_each_pair's_order": {"agree": 3, "disagree": 0}, "mean_difference": 0.123, "mean_absolute_difference_as_percent_of_the_mean_size": 2.4, "mean_absolute_difference_in_changes_between_members_as_percent_of_their_mean_size": 3.0}, "rev-vdW-DF2 against r²SCAN+rVV10": {"on_each_member's_sign": {"agree": 3, "disagree": 0}, "on_each_pair's_order": {"agree": 3, "disagree": 0}, "mean_difference": -0.347, "mean_absolute_difference_as_percent_of_the_mean_size": 6.7, "mean_absolute_difference_in_changes_between_members_as_percent_of_their_mean_size": 2.4}, "ωB97M-V against r²SCAN+rVV10": {"on_each_member's_sign": {"agree": 3, "disagree": 0}, "on_each_pair's_order": {"agree": 3, "disagree": 0}, "mean_difference": 0.383, "mean_absolute_difference_as_percent_of_the_mean_size": 7.4, "mean_absolute_difference_in_changes_between_members_as_percent_of_their_mean_size": 4.2}, "RPBE against r²SCAN+rVV10": {"on_each_member's_sign": {"agree": 3, "disagree": 0}, "on_each_pair's_order": {"agree": 3, "disagree": 0}, "mean_difference": -1.91, "mean_absolute_difference_as_percent_of_the_mean_size": 36.7, "mean_absolute_difference_in_changes_between_members_as_percent_of_their_mean_size": 6.5}}}]}